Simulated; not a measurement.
{"formula": "C7H7N3O3", "space_group": "Pmn2_1", "property": "relaxed structure and formation energy", "method": {"name": "r²SCAN+rVV10", "program": "dft", "known_error": "On molecular and organic crystals with hydrogen in our tests, none with a Hubbard U, it put 14 formation energies 0.1 eV per atom below their measured enthalpies, and made volumes 5% too small, on average. Its competing phases and elements may have used any of our builds. Put on one zero, their energies agreed within 0.13 meV per atom in nine of ten, but about one magnetic run in fifty ended in another state."}, "notes": ["The hull is built from a list of measured and predicted phases of these elements, in the same method. Most of those were relaxed by a learned potential and then loosely by DFT, which in a few left the potential's cell as it was.", "The formation energy leaves out zero-point energy, which matters with so much hydrogen.", "The cohesive energy is relative to free atoms, and not to free molecules.", "An organic compound can lie far above the hull and still keep, since its bonds change only over high barriers.", "The groups are judged by their atoms' distances, and leave out bonds to metals.", "A label such as C1 counts that element's sites, in the structure's order.", "The formation energy is relative to graphite, H₂ molecules, O₂ molecules and N₂ molecules.", "Our list of phases has no other structure of this formula, so none was compared.", "In a crystal of molecules, the gap in r²SCAN+rVV10 was typically 35 to 45% narrower than by G₀W₀ in our tests."], "structure": {"cell": {"a": 8.126, "b": 7.027, "c": 6.656}, "sites": [["C", "2a", 0, 0.0507, 0], ["C", "2a", 0, 0.3454, 0.4524], ["C", "2a", 0, 0.4399, 0.2632], ["C", "4b", 0.1449, 0.2054, 0.7258], ["C", "4b", 0.1488, 0.2991, 0.5442], ["H", "2a", 0, 0.8993, 0.9631], ["H", "4b", 0.1105, 0.0876, 0.0835], ["H", "4b", 0.2554, 0.1644, 0.8069], ["H", "4b", 0.2653, 0.3344, 0.4751], ["O", "2a", 0, 0.8913, 0.4063], ["O", "4b", 0.134, 0.7536, 0.6487], ["N", "2a", 0, 0.1594, 0.8112], ["N", "2a", 0, 0.5144, 0.1086], ["N", "2a", 0, 0.7988, 0.5685]], "relaxed_in": "r²SCAN+rVV10", "before_relaxation": {"source": "a measured one from the Crystallography Open Database", "space_group": "Pmn2_1", "cell": {"a": 8.195, "b": 7.289, "c": 6.721}, "sites": [["C", "2a", 0, 0.0548, 0], ["C", "2a", 0, 0.3451, 0.4575], ["C", "2a", 0, 0.4394, 0.2688], ["C", "4b", 0.1442, 0.2072, 0.7273], ["C", "4b", 0.148, 0.2994, 0.5475], ["H", "2a", 0, 0.9254, 0.9706], ["H", "4b", 0.0911, 0.0825, 0.0675], ["H", "4b", 0.2434, 0.1753, 0.7918], ["H", "4b", 0.2489, 0.3309, 0.4868], ["O", "2a", 0, 0.891, 0.4076], ["O", "4b", 0.1329, 0.7586, 0.6482], ["N", "2a", 0, 0.1622, 0.8116], ["N", "2a", 0, 0.5128, 0.1173], ["N", "2a", 0, 0.8014, 0.569]]}}, "values": {"formation_energy_eV_per_atom": -0.085, "energy_above_hull_meV_per_atom": 460, "cohesive_energy_eV_per_atom": 4.75, "band_gap_eV": 2.07, "gap_is_direct": true, "least_direct_gap_eV": 2.07, "density_g_per_cm3": 1.58, "volume_Å3_per_atom": 9.5, "magnetic_order": "none", "covalent_groups_of_non_metals_per_formula_unit": {"C7H7N2": 1, "NO3": 1}, "dimensions_of_bonding": 0, "is_polar": true, "nearest_neighbours_Å": {"C–H": 1.08, "C–N": 1.15, "O–N": 1.25, "C–C": 1.38}, "neighbours": {"C1": "3 H at 1.09 Å and 1 N at 1.47 Å", "C2": "3 C (2 at 1.39 and 1 at 1.42 Å)", "C3": "1 N at 1.15 Å and 1 C at 1.42 Å (N–C–C 179°)", "C4": "1 H at 1.09 Å, 1 N at 1.35 Å and 1 C at 1.38 Å (N–C–C 120°)", "C5": "1 H at 1.08 Å and 2 C at 1.38 and 1.39 Å (C–C–C 118°)", "H1, H2, H3 and H4": "1 C at 1.08 to 1.09 Å", "O1 and O2": "1 N at 1.25 to 1.26 Å", "N1": "3 C (2 at 1.35 and 1 at 1.47 Å)", "N2": "1 C at 1.15 Å", "N3": "3 O (2 at 1.25 and 1 at 1.26 Å)"}, "lowest_mixture_of_other_formulas": [{"formula": "NH4CH2O2N", "space_group": "Ibam", "share_of_atoms": 0.412, "formation_energy_eV_per_atom": -0.731, "structure_is_from": "the Materials Project"}, {"formula": "C", "share_of_atoms": 0.287}, {"formula": "NH4HCO3", "space_group": "Pccn", "share_of_atoms": 0.25, "formation_energy_eV_per_atom": -0.965, "structure_is_from": "the Materials Project"}, {"formula": "N2", "space_group": "P4_2/mnm", "share_of_atoms": 0.05, "formation_energy_eV_per_atom": -0.047, "structure_is_from": "the Materials Project"}], "energy_above_that_mixture_meV_per_atom": 460}, "measured": ["Measured at 100 K: a = 8.195 Å, b = 7.289 Å and c = 6.721 Å (McCormick et al., Acta Crystallographica E, 2013; COD 2237865). The relaxed volume is 5.3% smaller. In the measured cell, the relaxed fractional coordinates put every atom but H within 0.05 Å of its measured place, and every H within 0.21 Å. A measured place of H is often rough, above all where it was found with X-rays, which hardly see H and put it too near the atom that it is bonded to.", "Measured: volume 10.04 Å³/atom (100 K, diffraction)."], "notes_on_the_results": {"notes": ["DFT reaches this structure both by itself and after a learned potential has taken the relaxation's first steps. No distortion of lower symmetry was looked for, except any that an order of spins or orbitals brings, so the crystal may be unstable against one.", "Its volume ends 5% smaller than in the measured structure from which it began. The calculation leaves out thermal and zero-point expansion.", "The strongest bonds, judged by their lengths, form separate C₇H₇N₂ and NO₃ groups, and the shortest contact between those is H–O at 2.13 Å. Between atoms other than H it is C–O at 2.93 Å.", "No moments survive from a start with parallel spins.", "The band gap is direct, at a point near k = (0, 0.33, 0). The valence bands are as high at the zone-boundary point k = (0, 0.5, 0), to within 0.01 eV. Here k is in the reciprocal axes of the conventional cell."]}, "run_times": {"relaxation_and_ground_state": ["The learned potential PET-MAD, first guess at the structure, which DFT may not use (40 atoms): 18 s on 4 vCPUs (Intel Xeon).", "r²SCAN+rVV10 single point, 2 runs (40 atoms, spin-polarised): 13 s (24 k-points) and 15 s (36 k-points) on 16 vCPUs (AMD EPYC).", "r²SCAN+rVV10 relaxation, 5 runs (40 atoms): from 10 s (3×3×3 k-mesh, 6 steps) to 18 s (24 k-points, 12 steps) on 16 vCPUs (AMD EPYC), summing to 71 s.", "r²SCAN+rVV10 single point with band energies, 2 runs (40 atoms, 36 k-points): 8 s (bands at 13 k-points) and 21 s (bands at 67 k-points) on 16 vCPUs (AMD EPYC).", "Together these used 35 vCPU-minutes."]}}